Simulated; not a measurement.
{"formula": "Mg6Pt5", "space_group": "Cmmm", "property": "relaxed structure and formation energy", "method": {"name": "r²SCAN", "program": "our DFT code", "known_error": "On alloys and other crystals with few anions or none in our tests, it missed measured formation enthalpies by 0.05 eV per atom and volumes by 1.5% on average. Its competing phases and elements may have used any of our builds. Put on one zero, their energies agreed within 0.13 meV per atom in nine of ten, but about one magnetic run in fifty ended in another state."}, "notes": ["A learned potential took the relaxation's first steps, and DFT finished it. No distortion of lower symmetry was looked for, except any that an order of spins or orbitals brings, so the crystal may be unstable against one.", "The values with spin–orbit coupling rest on a further run, with no atom moved. All the others leave it out. In our tests on six compounds, our DFT code and VASP differed by 0.01 eV per atom on average in the coupling's effect on the formation energy.", "The hull is built from a list of measured and predicted phases of these elements, in the same method. Most of those were relaxed by a learned potential and then loosely by DFT, which in a few left the potential's cell as it was.", "In our tests the cohesive energies of 22 transition metals missed by 0.4 eV per atom on average, and a compound carries its elements' errors in proportion.", "The states at the Fermi level are averaged over about 0.1 eV.", "A label such as Mg1 counts that element's sites, in the structure's order.", "The formation energy is relative to hcp Mg and fcc Pt.", "Our list of phases has no other structure of this formula, so none was compared."], "caution": "Some of these results are doubtful; see the notes after them.", "values": {"formation_energy_eV_per_atom": -0.831, "energy_above_hull_meV_per_atom": 39, "cohesive_energy_eV_per_atom": 4.35, "band_gap_eV": 0.0, "states_at_fermi_level_per_eV_per_atom": 0.3, "unenhanced_sommerfeld_coefficient_mJ_per_K2_per_mol_of_atoms": 0.71, "density_g_per_cm3": 10.13, "volume_Å3_per_atom": 16.71, "magnetic_order": "none", "formation_energy_with_spin_orbit_eV_per_atom": -0.792, "band_gap_with_spin_orbit_eV": 0.0, "states_at_fermi_level_with_spin_orbit_per_eV_per_atom": 0.31, "dimensions_of_bonding": 3, "is_polar": false, "nearest_neighbours_Å": {"Mg–Pt": 2.7}, "neighbours": {"Mg1": "6 Pt (4 at 2.70 and 2 at 2.73 Å) and 6 Mg (1 at 2.92, 1 at 3.09 and 4 at 3.18 Å)", "Mg2": "7 Pt at 2.70 to 2.76 Å and 6 Mg at 3.00 to 3.22 Å", "Pt1": "8 Mg (4 at 2.70 and 4 at 2.73 Å) and 4 Pt at 3.17 Å [distorted cuboctahedron]", "Pt2": "8 Mg (2 at 2.70, 4 at 2.71 and 2 at 2.76 Å) and 6 Pt (2 at 3.01, 2 at 3.17 and 2 at 3.25 Å)", "Pt3": "8 Mg (2 at 2.70, 4 at 2.71 and 2 at 2.72 Å) and 2 Pt at 3.01 Å"}, "lowest_mixture_of_other_formulas": [{"formula": "MgPt", "space_group": "P4/mmm", "share_of_atoms": 0.545, "formation_energy_eV_per_atom": -0.912, "structure_is_by_analogy": true}, {"formula": "Mg3Pt2", "space_group": "C2/c", "share_of_atoms": 0.455, "formation_energy_eV_per_atom": -0.82, "structure_is_from": "our own calculations"}], "energy_above_that_mixture_meV_per_atom": 39}, "structure": {"cell": {"a": 4.514, "b": 13.547, "c": 6.013}, "sites": [["Mg", "4k", 0, 0, 0.2568], ["Mg", "8n", 0, 0.3347, 0.2507], ["Pt", "2b", 0.5, 0, 0], ["Pt", "4i", 0, 0.1638, 0], ["Pt", "4j", 0, 0.1676, 0.5]], "relaxed_in": "r²SCAN", "before_relaxation": {"source": "a calculated one from the Alexandria database", "space_group": "Cmmm", "cell": {"a": 4.563, "b": 13.684, "c": 6.043}, "sites": [["Mg", "4k", 0, 0, 0.2567], ["Mg", "8n", 0, 0.335, 0.2506], ["Pt", "2b", 0.5, 0, 0], ["Pt", "4i", 0, 0.1637, 0], ["Pt", "4j", 0, 0.1676, 0.5]]}}, "notes_on_the_results": {"notes": ["In a separate calculation of its elastic constants at 0 K, a strain lowered the structure's energy, so it came out mechanically unstable. These values are for it undistorted.", "The relaxed crystal is itself among the listed phases, one from Alexandria.", "No lower state came from starting with parallel spins."]}, "run_times": {"relaxation_and_ground_state": ["The learned potential PET-MAD, first guess at the structure, which DFT may not use (11 atoms): 9 s on 4 vCPUs (AMD EPYC).", "Our DFT code, r²SCAN single point, 5 runs (11 atoms): from 14 s (48 k-points, spin-polarised) to 32 s (480 k-points) on 4 vCPUs (AMD EPYC), summing to 1.7 min.", "Our DFT code, r²SCAN relaxation, 2 runs (11 atoms, 5 steps): 10 s (192 k-points) and 18 s (480 k-points) on 16 vCPUs (AMD EPYC).", "Our DFT code, r²SCAN single point with band energies (11 atoms, 240 k-points, bands at 204 k-points): 14 s on 16 vCPUs (AMD EPYC).", "Our DFT code, r²SCAN single point with density of states (11 atoms, 135 k-points, 1,080-point k-mesh for the density of states): 10 s on 16 vCPUs (AMD EPYC).", "Our DFT code, r²SCAN+SOC single point with density of states (11 atoms, 135 k-points, 1,080-point k-mesh for the density of states): 27 s on 16 vCPUs (AMD EPYC).", "Together these used 29 vCPU-minutes."]}}